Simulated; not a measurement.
{"formula": "NiHfTe2", "space_group": "Cmce", "property": "orbital make-up of the electronic states", "method": {"name": "r²SCAN+rVV10, with Löwdin's projections of the states", "program": "our DFT code", "known_error": "In our tests on 61 crystals, our DFT code and VASP agreed within 0.05 eV on a centre and 1 point on a share nine times in ten, but another choice of orbitals often changes a share by 10 to 60% of itself, and typically moves a centre by 0.1 eV, or by 0.3 for an early metal's d and 0.7 for a metal's p."}, "notes": ["Our DFT code projects the states on free atoms' orbitals, made orthogonal by Löwdin's method, and our own script averages over energy, so counts and shares are approximate.", "A shell's centre is the mean energy of the middle 80% of its filled states, over all its element's atoms, and its marks are the means around their 10% and 90% points. Its count includes its share of the bonds, so a formally empty shell has one too.", "Energies are from the Fermi level, and states are counted down to −12 eV, or −17 for Hf 5d, Te 5s and Te 5p. A shell may have gaps between its marks, so its centre is a mean and needn't be a level. Weight in a distant band can pull a mark far out, and the centre too.", "Densities of states are of both spins, and are converged to about 5%, except beside narrow peaks and in dips. Those at the Fermi level are averaged over about 0.1 eV, so beside a steep edge they take in its tail.", "The rest of the states lies in shells that aren't named, such as most elements' outer s, or in no orbital, as between the atoms. Most metals' empty p shells aren't projected on, so their neighbours' counts and shares take in part of that weight.", "These states are calculated without spin–orbit coupling, which would split Hf 5d and Te 5p."], "structure": {"cell": {"a": 7.971, "b": 14.758, "c": 6.625}, "sites": [["Ni", "8f", 0, 0.059, 0.1439], ["Hf", "8d", 0.2894, 0, 0], ["Te", "8e", 0.25, 0.1586, 0.25], ["Te", "8f", 0, 0.1089, 0.7613]], "relaxed_in": "r²SCAN+rVV10", "starting_structure": "a calculated one from the Open Quantum Materials Database"}, "values": {"filled_shells": {"Ni 3d": {"electrons_per_atom": 8.9, "centre_eV": -1.97, "lower_mark_eV": -3.7, "upper_mark_eV": -0.7}, "Hf 5d": {"electrons_per_atom": 3.1, "centre_eV": -2.99, "lower_mark_eV": null, "upper_mark_eV": -0.7}, "Te 5s": {"electrons_per_atom": 1.8, "centre_eV": -11.6, "lower_mark_eV": -12.6, "upper_mark_eV": -7.0}, "Te 5p": {"electrons_per_atom": 4.3, "centre_eV": -3.36, "lower_mark_eV": -5.5, "upper_mark_eV": -1.0}}, "states_at_the_fermi_level_per_eV_per_atom": 0.17, "mean_states_per_eV_per_atom_in_ranges_from_the_fermi_level": {"−1.5 to 0 eV": 0.9, "−0.3 to 0 eV": 0.23, "0 to 0.3 eV": 0.21, "0 to 1.5 eV": 0.38}, "shares_at_the_fermi_level_percent": {"Te 5p": 42, "Hf 5d": 29, "Ni 3d": 23, "Te 5s": 1, "the rest": 6}, "states_at_the_fermi_level_per_eV_per_atom_of_its_element": {"Ni 3d": 0.16, "Hf 5d": 0.2, "Te 5s": 0.004, "Te 5p": 0.14}}, "ground_state": {"method": "r²SCAN+rVV10", "program": "our DFT code", "energy_above_hull_meV_per_atom": 77, "magnetic_order": "none"}, "notes_on_the_results": {"notes": ["Part of Hf 5d lies far down, among the s bands, which pull its lower mark down to −8.2 eV, so that isn't given as a value.", "Within 1.5 eV of the Fermi level the density of states, per eV and atom and averaged over about 0.1 eV, is highest (1.37) at −1.10 eV. Within 1.5 eV of the Fermi level it is lowest (0.16) at −0.05 eV.", "The remaining notes are on the crystal's structure and ground state.", "The crystal lies 77 meV per atom above another structure of this formula, one from our own calculations in space group P3m1."]}, "run_times": {"this_property": ["Our DFT code, r²SCAN+rVV10 single point with density of states (16 atoms, 150 k-points, 10×10×10 k-mesh for the density of states): 59 s on 16 vCPUs (AMD EPYC)."]}}